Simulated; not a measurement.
{"formula": "Hf3Co8In", "space_group": "P3m1", "property": "plasma frequency and Fermi velocity", "method": {"name": "r²SCAN", "program": "The DFT code and BoltzTraP2 26.3.1", "known_error": "In our tests on 28 metals, its plasma frequencies missed the measured ones by 13% in the median and were mostly too high, most of all in the magnets Fe and FeSn, at 1.7 and 2.6 times the measured."}, "notes": ["BoltzTraP2 interpolated the bands from 348 irreducible k-points. The sums over the Fermi surface are at 300 K, without spin–orbit coupling. The plasma frequency is Drude's, unscreened. All electrons are taken to have one mean free path λ, which isn't calculated. Correlations that make electrons heavier are left out.", "These are the figures of the magnetic order that is given, and can change much with that order.", "The remaining notes are on the crystal's structure and ground state.", "r²SCAN puts the magnetic metals Cr, Fe and Co too low in energy beside many of their compounds, so one that has been made can seem unstable, most of all where that element is among its competing phases.", "r²SCAN can give a metal moments that are too large, or that the real one lacks, and can choose the wrong order."], "values": {"plasma_frequency_eV": 2.43, "rms_fermi_velocity_1e5_m_per_s": 1.79, "resistivity_times_mean_free_path_1e-16_ohm_m2": 17.2, "lowest_plasma_frequency_eV": 2.37, "highest_plasma_frequency_eV": 2.54, "resistivity_times_mean_free_path_along_best_axis_1e-16_ohm_m2": 16.1, "resistivity_times_mean_free_path_along_worst_axis_1e-16_ohm_m2": 17.8, "spin_polarisation_of_current_percent": 16}, "structure": {"cell": {"a": 4.859, "c": 8.018}, "sites": [["Hf", "1a", 0, 0, 0], ["Hf", "1a", 0, 0, 0.3747], ["Hf", "1b", "1/3", "2/3", 0.5136], ["Co", "1c", "2/3", "1/3", 0.4341], ["Co", "1c", "2/3", "1/3", 0.9415], ["Co", "3d", 0.4979, 0.5021, 0.1941], ["Co", "3d", 0.8353, 0.1647, 0.6871], ["In", "1b", "1/3", "2/3", 0.8847]], "relaxed_in": "r²SCAN", "starting_structure": "a calculated one from the Alexandria database"}, "ground_state": {"method": "r²SCAN", "program": "dft", "energy_above_hull_meV_per_atom": 44, "magnetic_order": "ferromagnetic"}, "notes_on_the_results": {"notes": ["The plasma frequency is 2.37 eV in the ab plane and 2.54 along c, with a root mean square of 2.43.", "The resistivity times λ is 17.8 × 10⁻¹⁶ Ω m² in the ab plane and 16.1 along c, with a harmonic mean of 17.2.", "The mean plasma frequency is 1.85 eV for the majority spin and 1.58 eV for the minority spin, which add in squares. In these sums the two spins have 0.19 and 0.77 states per eV and atom, with root-mean-square velocities of 3.05 and 1.30 × 10⁵ m/s. With one relaxation time, the current's spin polarisation is 16%, in favour of the majority spin."]}, "run_times": {"this_property": ["r²SCAN single point with band energies, 5 runs (12 atoms, 600 k-points, spin-polarised): from 33 s (bands at 54 k-points) to 1.7 min (bands at 320 k-points) on 16 vCPUs (AMD EPYC), summing to 5.8 min.", "BoltzTraP2, band interpolation and Boltzmann transport, 3 runs (12 atoms, 21 bands): from 7 s (54 irreducible k-points) to 8 s (348 irreducible k-points) on 4 vCPUs (AMD EPYC), summing to 22 s.", "Together these used 95 vCPU-minutes."]}}